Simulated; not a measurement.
{"formula": "CaPtAl11", "space_group": "C2/m", "property": "orbital make-up of the electronic states", "method": {"name": "r²SCAN, with Löwdin's projections of the states", "program": "our DFT code", "known_error": "In our tests on 61 crystals, our DFT code and VASP agreed within 0.05 eV on a centre and 1 point on a share nine times in ten, but another choice of orbitals often changes a share by 10 to 60% of itself, and typically moves a centre by 0.1 eV, or by 0.3 for an early metal's d and 0.7 for a metal's p."}, "notes": ["Our DFT code projects the states on free atoms' orbitals, made orthogonal by Löwdin's method, and our own script averages over energy, so counts and shares are approximate.", "A shell's centre is the mean energy of the middle 80% of its filled states, over all its element's atoms, and its marks are the means around their 10% and 90% points. Its count includes its share of the bonds, so a formally empty shell has one too.", "Energies are from the Fermi level, and states are counted down to −12 eV, or −17 for Al 3p. A shell may have gaps between its marks, so its centre is a mean and needn't be a level. Weight in a distant band can pull a mark far out, and the centre too.", "Densities of states are of both spins, and are converged to about 5%, except beside narrow peaks and in dips. Those at the Fermi level are averaged over about 0.1 eV, so beside a steep edge they take in its tail.", "The rest of the states lies in shells that aren't named, such as most elements' outer s, or in no orbital, as between the atoms. Most metals' empty p shells aren't projected on, so their neighbours' counts and shares take in part of that weight.", "The empty d shell of Ca is projected on for the shares, and not for the counts.", "The d shell of Ca is wide enough to take in part of the neighbours' states, so its weight at the Fermi level can be too high.", "These states are calculated without spin–orbit coupling, which would split Pt 5d."], "values": {"filled_shells": {"Pt 5d": {"electrons_per_atom": 9.0, "centre_eV": -4.91, "lower_mark_eV": -6.5, "upper_mark_eV": -2.7}, "Al 3p": {"electrons_per_atom": 2.2, "centre_eV": -4.39, "lower_mark_eV": -8.8, "upper_mark_eV": -0.9}}, "states_at_the_fermi_level_per_eV_per_atom": 0.37, "mean_states_per_eV_per_atom_in_ranges_from_the_fermi_level": {"−1.5 to 0 eV": 0.32, "−0.3 to 0 eV": 0.35, "0 to 0.3 eV": 0.39, "0 to 1.5 eV": 0.42}, "shares_at_the_fermi_level_percent": {"Al 3p": 55, "Ca 3d": 6, "Pt 5d": 5, "the rest": 35}, "states_at_the_fermi_level_per_eV_per_atom_of_its_element": {"Ca 3d": 0.28, "Pt 5d": 0.22, "Al 3p": 0.24}}, "structure": {"cell": {"a": 5.202, "b": 12.762, "c": 7.155, "beta": 110.27}, "sites": [["Ca", "2a", 0, 0, 0], ["Pt", "2d", 0, 0.5, 0.5], ["Al", "2c", 0, 0, 0.5], ["Al", "4e", 0.25, 0.25, 0], ["Al", "8j", 0.1095, 0.3905, 0.2253], ["Al", "8j", 0.1727, 0.1767, 0.3555]], "relaxed_in": "r²SCAN", "starting_structure": "a calculated one from the Alexandria database"}, "ground_state": {"method": "r²SCAN", "program": "our DFT code", "energy_above_hull_meV_per_atom": 88, "magnetic_order": "none"}, "notes_on_the_results": {"notes": ["Within 1.5 eV of the Fermi level the density of states, per eV and atom and averaged over about 0.1 eV, is highest (0.46) at +0.90 eV. Within 1.5 eV of the Fermi level it is lowest (0.28) at −1.15 eV."]}, "run_times": {"this_property": ["Our DFT code, r²SCAN single point with density of states, 2 runs (13 atoms, 384 k-points, 2,250-point k-mesh for the density of states): 34 s each on 16 vCPUs (AMD EPYC).", "Of these, the runs added for the analysis of the shells (methods run: r²SCAN) used 9.1 vCPU-minutes.", "Of these, the runs added for the analysis of the Fermi level (methods run: r²SCAN) used 9.1 vCPU-minutes.", "A calculation may also rest on runs that weren't added for it."]}}